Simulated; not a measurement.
{"formula": "CsMgI3", "space_group": "P6_3/mmc", "property": "dielectric response", "method": {"name": "r²SCAN perturbation theory for the field, and r²SCAN+rVV10 finite displacements for the vibrations, at 0 K", "program": "dft", "known_error": "In our tests against measurements, in r²SCAN, electronic permittivities of main-group and closed-shell compounds were typically 4% too high (65 crystals), and static ones under 20 were 4% off (85, mostly measured at room temperature)."}, "notes": ["The indices and the reflectance, at normal incidence, hold well below the gap and above the vibrations, and the polarisability is by Clausius and Mossotti's relation. A single permittivity is a mean over directions, and the single index and the reflectance follow from the mean electronic permittivity. The principal indices are listed lowest first, and the birefringence is their spread.", "Tensors have x along a and y in the plane of a and b, and a Born tensor is that of the atom at its site's listed position, with a row for each direction of the field.", "The listed frequencies are harmonic, at Γ and transverse, with each degenerate set given once. Stability away from Γ wasn't calculated.", "The values leave out spin–orbit coupling.", "The remaining notes are on the crystal's structure and ground state.", "The gap of a halide in r²SCAN+rVV10 is typically 25 to 35% too narrow, by our tests."], "caution": "The crystal's structure or ground state is in some doubt; see the notes after the results.", "values": {"static_permittivity": 8.25, "electronic_permittivity": 3.5, "ionic_permittivity": 4.75, "refractive_index": 1.87, "principal_refractive_indices": [1.866, 1.866, 1.878], "birefringence": 0.011, "reflectance_below_the_gap": 0.092, "electronic_polarisability_Å3_per_formula_unit": 21.7, "static_permittivity_tensor": [[7.36, 0, 0], [0, 7.36, 0], [0, 0, 10.0]], "electronic_permittivity_tensor": [[3.48, 0, 0], [0, 3.48, 0], [0, 0, 3.53]], "born_charges_e": [{"site": "Cs", "mean": 1.41, "tensor": [[1.46, 0, 0], [0, 1.46, 0], [0, 0, 1.33]]}, {"site": "Mg", "mean": 2.14, "tensor": [[1.93, 0, 0], [0, 1.93, 0], [0, 0, 2.54]]}, {"site": "I", "mean": -1.18, "tensor": [[-0.83, 0, 0], [0, -1.43, 0], [0, 0, -1.29]]}], "infrared_active_frequencies_cm-1": [34, 45, 78, 172, 225], "permittivity_that_each_adds": [1.33, 1.97, 0.05, 0.83, 0.57], "other_optical_frequencies_cm-1": [22, 32, 36, 50, 54, 62, 70, 84, 98, 101, 118, 160, 276], "highest_polar_longitudinal_frequency_cm-1": 252}, "structure": {"cell": {"a": 8.164, "c": 6.942}, "sites": [["Cs", "2c", "1/3", "2/3", 0.25], ["Mg", "2a", 0, 0, 0], ["I", "6h", 0.8347, 0.6694, 0.25]], "relaxed_in": "r²SCAN+rVV10", "starting_structure": "a calculated one from the Materials Project"}, "ground_state": {"method": "r²SCAN+rVV10", "program": "dft", "energy_above_hull_meV_per_atom": 0, "magnetic_order": "none"}, "notes_on_the_results": {"notes": ["Of the 4.75 that the ions add to the mean permittivity, 1.97 comes from the vibration at 45 cm⁻¹ (kinetic energy 74% Cs and 25% I), 1.33 from that at 34 cm⁻¹ (75% Cs and 23% I) and 0.83 from that at 172 cm⁻¹ (94% Mg). The polar vibrations' mean frequency, weighted by what each adds and taken over inverse squares, is 47 cm⁻¹.", "The lowest optical vibration's kinetic energy is 100% I, and the highest one's 97% Mg.", "The structure's symmetry forbids piezoelectricity.", "The remaining notes are on the crystal's structure and ground state.", "Learned potentials relaxed some other structures of this formula and put them higher, and DFT didn't calculate them, so one may still be lower."]}, "run_times": {"this_property": ["r²SCAN+rVV10 finite-difference Γ-point phonons with their ground state (10 atoms, 36 k-points): 22 s on 16 vCPUs (AMD EPYC).", "r²SCAN DFPT permittivity and Born charges with their ground state (10 atoms, 36 k-points, further k-points of its own for the field's response): 85 s on 4 vCPUs (AMD EPYC).", "Together these used 12 vCPU-minutes."]}}